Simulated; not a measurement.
{"formula": "CsGaS2", "space_group": "C2/c", "property": "Seebeck coefficient against doping and temperature", "of": {"carriers": "electrons"}, "method": {"name": "Boltzmann equation at a constant relaxation time, on r²SCAN's bands with spin–orbit coupling and without rVV10", "program": "The DFT code and BoltzTraP2 26.3.1", "known_error": "In our only tests with gaps over 1 eV in r²SCAN, on three oxides and TiCoSb, whose gaps reach 2.2 eV, it fell short of all 14 measured coefficients, typically by a third."}, "notes": ["BoltzTraP2 interpolated the bands from 444 k-points that symmetry leaves distinct, and misses further points near the edges by about 1 meV.", "Each mass is that of one parabolic band with as many electrons and the same conductivity or Seebeck coefficient.", "While one sign of carrier conducts, the coefficient depends on how the relaxation time changes with energy, and not on its length. The second set of values has scattering in proportion to the density of states, which in doped crystals missed measurements by more, nearly always falling short, and sometimes had the wrong sign.", "The highest power factor is sought among the dopings of 10¹⁷ to 10²¹ per cm³ that give the coefficient the carriers' own sign, and leave the Fermi level within 0.5 eV of the gap.", "Doping only moves the Fermi level in the static crystal's bands, which is crude at 10²¹ per cm³. Phonon drag and polarons are left out, and whether the crystal can be so doped or so heated isn't calculated.", "The remaining notes are on the crystal's structure and ground state.", "A real form can lie above another if it is made at high pressure or temperature. DFT can also misrank two forms, as r²SCAN puts rutile above anatase, and hcp Co above bcc.", "The gap in r²SCAN+rVV10 is typically 20 to 30% too narrow, by our tests."], "caution": "Some of these results are doubtful; see the notes after them.", "structure": {"cell": {"a": 7.338, "b": 12.148, "c": 5.9, "beta": 113.45}, "sites": [["Cs", "4e", 0, 0.1443, 0.25], ["Ga", "4e", 0, 0.5033, 0.25], ["S", "8f", 0.1829, 0.3983, 0.0956]], "relaxed_in": "r²SCAN+rVV10", "starting_structure": "a measured one from the Crystallography Open Database"}, "values": {"net_doping_per_cm3": [1e+18, 1e+19, 1e+20, 1e+21], "seebeck_coefficient_microvolt_per_K": {"300 K": [-616, -419, -228, -70], "600 K": [-699, -500, -304, -121], "900 K": [-740, -541, -344, -151]}, "seebeck_coefficient_with_scattering_by_density_of_states_microvolt_per_K": {"300 K": [-541, -346, -175, -34], "600 K": [-646, -448, -255, -80], "900 K": [-695, -497, -300, -114]}, "seebeck_coefficient_by_axis_microvolt_per_K": {"best conducting": {"300 K": [-622, -424, -232, -73], "600 K": [-703, -504, -308, -124], "900 K": [-742, -544, -346, -153]}, "second": {"300 K": [-614, -417, -225, -65], "600 K": [-693, -495, -298, -114], "900 K": [-732, -534, -336, -144]}, "third": {"300 K": [-546, -349, -167, -86], "600 K": [-676, -479, -289, -145], "900 K": [-763, -565, -371, -202]}}, "conductivity_over_relaxation_time_1e18_per_ohm_m_s": {"300 K": [0.034, 0.34, 3.3, 29], "600 K": [0.03, 0.3, 3.0, 26], "900 K": [0.026, 0.26, 2.6, 23]}, "conductivity_over_relaxation_time_by_axis_1e18_per_ohm_m_s": {"best conducting": {"300 K": [0.062, 0.62, 6.1, 56], "600 K": [0.057, 0.57, 5.7, 52], "900 K": [0.051, 0.51, 5.0, 46]}, "second": {"300 K": [0.035, 0.35, 3.5, 29], "600 K": [0.031, 0.3, 3.0, 26], "900 K": [0.026, 0.26, 2.5, 22]}, "third": {"300 K": [0.0035, 0.034, 0.27, 1.6], "600 K": [0.0021, 0.021, 0.2, 1.6], "900 K": [0.0018, 0.018, 0.18, 1.7]}}, "fermi_level_above_the_conduction_band_bottom_eV": {"300 K": [-0.11, -0.05, 0.01, 0.14], "600 K": [-0.29, -0.17, -0.05, 0.12], "900 K": [-0.49, -0.31, -0.13, 0.09]}, "conductivity_mass_in_electron_masses": {"300 K": [0.84, 0.84, 0.86, 0.97], "600 K": [0.94, 0.94, 0.95, 1.1], "900 K": [1.1, 1.1, 1.1, 1.2]}, "seebeck_mass_in_electron_masses": {"300 K": [2.6, 2.6, 2.6, 2.4], "600 K": [2.5, 2.5, 2.4, 2.3], "900 K": [2.2, 2.2, 2.2, 2.1]}, "highest_power_factor_over_relaxation_time_1e10_W_per_m_K2_s": {"300 K": 20, "600 K": 42, "900 K": 55}, "doping_at_that_power_factor_per_cm3": {"300 K": 3e+20, "600 K": 6e+20, "900 K": 7e+20}, "seebeck_coefficient_at_that_power_factor_microvolt_per_K": {"300 K": -156, "600 K": -164, "900 K": -179}, "gap_of_these_bands_eV": 3.78}, "ground_state": {"method": "r²SCAN+rVV10", "program": "dft", "energy_above_hull_meV_per_atom": 26, "magnetic_order": "none"}, "notes_on_the_results": {"notes": ["The bands have a gap of 3.78 eV, against a gap of 3.78 eV without spin–orbit coupling.", "Within 0.3 eV of their bottom, the conduction bands have minima at a point near k = (0.68, 0.02, −0.35) (2 valleys), at a point near k = (0.37, 0, 0.33) (2 valleys, 0.03 eV higher), at Γ (one valley, 0.09 eV higher), at the zone-boundary point k = (0, 1, 0) (one valley, 0.16 eV higher) and further off at other points. Here k is in the reciprocal axes of the conventional cell. Valleys with a barrier of under 15 meV between them count as one.", "The values without an axis are for grains of all orientations side by side. In so low a symmetry the axes are the conductivity's principal ones, which are found anew at each doping and temperature. It can conduct under 5% as well along the third as it does at best, so the coefficient there is of little use.", "The remaining notes are on the crystal's structure and ground state.", "The crystal lies 26 meV per atom above another structure of this formula, one from OQMD in space group C2/c too but with its atoms arranged differently."]}, "run_times": {"this_property": ["r²SCAN single point, 2 runs (8 atoms): 7 s (36 k-points) and 11 s (160 k-points) on 4 vCPUs (AMD EPYC).", "r²SCAN single point with band energies, 2 runs (8 atoms, 36 k-points): 10 s (bands at 56 k-points) and 12 s (bands at 98 k-points) on 4 vCPUs (AMD EPYC).", "r²SCAN+SOC single point with band energies, 3 runs (8 atoms, 36 k-points): from 11 s (bands at 53 k-points) to 28 s (bands at 246 k-points) on 16 vCPUs, summing to 61 s.", "BoltzTraP2, band interpolation and Boltzmann transport (8 atoms, 10 bands, 444 irreducible k-points): 9 s on 4 vCPUs (AMD EPYC).", "BoltzTraP2, band interpolation and search for valleys (8 atoms, 10 bands, 444 irreducible k-points): 5 s on 4 vCPUs (AMD EPYC).", "Together these used 20 vCPU-minutes."]}}